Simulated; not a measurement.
{"formula": "GaAs", "space_group": "F-43m", "property": "point defect", "of": {"defect": "interstitial Ti"}, "method": {"name": "HSE06 supercell at one k-point, with the atoms relaxed from where r²SCAN left them after a search in PBEsol, and corrected for its size, with r²SCAN's changes of energy in a larger supercell of 128 atoms", "program": "VASP 6.6.1, with our DFT code for the band gap and the permittivities, our DFT code for the step to the valence-band top, and pydefect 0.10.1 for the correction", "known_error": "Twelve levels of V to Ni in five semiconductors, none an oxide or halide, lay 0.2 eV too near the valence band on average and up to 0.75; those tests had no larger supercell and no relaxation in the hybrid. This method failed a later check on impurities of many sorts, though it would have passed without the cases in Ge. It missed 11 of 52 measured levels, and we allowed at most a fifth. With each missed one put at a band edge, it was off by 17% of the gap on average, and a guess of mid-gap by 24%. That leaves out 54 more, which it hadn't settled or hadn't been run for. Of the 33 in hosts other than Ge it missed 2, and was off by 9%, against that guess's 24%. Any check of this hybrid's levels against measurement, here or in the notes, used r²SCAN's step from the supercell's highest filled level to the valence-band top. None was repeated with the hybrid's own step, which is used here. That step is calculated in our DFT code, and is taken to be the same in VASP."}, "notes": ["Where Ti has a partly filled d or f shell, its levels are less sure, since its starting structures and spins come from semilocal functionals, and a hybrid too can misplace such a shell.", "Each charge's spin was chosen at a k-point that splits degenerate levels, and in PBEsol unless another came close there, so a higher one may be the true one. Only its likeliest places were calculated, so a lower one may have been missed. Only the nearest neighbours are listed, so longer bonds may be left out."], "caution": "Some of these results are doubtful; see the notes after them.", "values": {"host_band_gap_eV": 1.35, "stable_charges": [2, 1, 0], "further_charges_may_be_stable": true, "transition_levels": [{"charges": "+2/+1", "above_valence_band_eV": 0.56, "below_conduction_band_eV": 0.79}, {"charges": "+1/0", "above_valence_band_eV": null, "below_conduction_band_eV": null}], "capture_of_a_carrier": {"charge_before": 2, "captures": "electron", "zero_phonon_line_eV": 0.79, "relaxation_energy_eV": 0.13, "mean_phonon_energy_meV": 24, "huang_rhys_factor": null, "classical_barrier_to_nonradiative_capture_eV": null, "emission_peak_if_radiative_eV": 0.66, "emission_width_at_300_K_eV": 0.2}}, "structure": {"cell": {"a": 5.666}, "sites": [["Ga", "4a", 0, 0, 0], ["As", "4c", 0.25, 0.25, 0.25]], "relaxed_in": "r²SCAN", "starting_structure": "a measured one from the Crystallography Open Database"}, "ground_state": {"method": "r²SCAN", "program": "our DFT code", "energy_above_hull_meV_per_atom": 0, "magnetic_order": "none"}, "notes_on_the_results": {"notes": ["Charges from +4 to −4 were calculated, in a supercell of 54 atoms whose images lie 12.0 Å apart. There, at one mean-value k-point, away from Γ, VASP relaxed 34 defect structures with PBEsol, and then, with r²SCAN, the best at each charge that the defect held. A relaxation stops, often at its first step in the second functional, once it is predicted to gain under 4 meV more in the first or 8 meV in the second, and that gain is counted. One that runs out of steps may have up to 50 meV left. The size correction (after Kumagai and Oba) uses a static permittivity of 13.6.", "VASP then relaxed the perfect cell and nine of the defect's structures in HSE06, on the same lattice. The perfect cell's atoms hardly moved. The valence-band top is the perfect cell's highest level, moved by HSE06's own step from its k-point to the true top, and the gap of 1.4 eV is HSE06's by our DFT code. The step from the perfect cell's highest filled level to the valence-band top is 0.21 eV, by two HSE06 runs in our DFT code on r²SCAN's structures: the perfect supercell at its one k-point, and the crystal's own cell on a k-mesh. Having only one k-point shifts that level, usually downwards through the exact exchange, and counting the step from it cancels that error.", "With r²SCAN, VASP also relaxed the states that are stable or nearly so in a larger supercell, of 128 atoms whose images lie 16.0 Å apart, and corrected them likewise. That changed their energies by −0.02 eV at +3, −0.03 eV at +2 and −0.05 eV at +1. HSE06 wasn't run in that cell, and its energies at those charges are given the same changes.", "As the Fermi level rises through the gap, the defect's charge goes from +2 to +1, then 0. (+2/+1) lies 0.56 eV above the valence-band top and 0.79 eV below the conduction-band bottom. (+1/0) isn't settled: at a charge of 0, a further electron may well be held like the one before it, but this method can't show by how much. It isn't known whether the defect can turn negative.", "Counting from the valence-band top, the study from r²SCAN's energies, in the same gap, has (+2/+1) at 0.44 eV; (+1/0) not settled.", "At a charge of +2, with two unpaired electrons and 90% of the atoms' spin on one Ti, it has 4 Ga at 2.65 to 2.68 Å and 6 As at 2.74 to 2.88 Å. At a charge of +1, with three unpaired electrons and 84% of the atoms' spin on one Ti, it has 4 Ga at 2.63 Å and 6 As at 2.83 to 2.86 Å.", "At a charge of +4 it can rearrange, but the best such structure that was found misses being stable by 0.73 eV where it comes nearest: it has 4 As at 2.45 Å.", "The defect's own relaxation in HSE06 gained 0.02 eV at +4, 0.01 eV at +3, 0.01 eV at +2, 0.01 eV at +1, 0.01 eV at 0, 0.01 eV at −1, 0.02 eV at −2, 0.03 eV at −3 and 0.02 eV at −4.", "At a charge of +2 the defect can capture an electron from the conduction-band bottom, which frees 0.79 eV. The atoms then move, by 1.6 amu^½ Å in mass-weighted distance, and give 0.13 eV to phonons, so the emission peaks at 0.66 eV. By the forces that set off that motion, the phonons' mean energy is 24 meV. That makes the band 0.13 eV wide at half its height in the cold, and 0.20 eV at 300 K. The classical barrier to capture and the Huang–Rhys factor are too sensitive to the small forces that were left on the initial structure to be given. Any error in HSE06's gap passes into these energies. Stiff modes rule the phonons' mean energy, so a Huang–Rhys factor made from it would be a lower bound. This isn't the light of a transition within Ti's own d or f shells, which wasn't calculated. In our one test, HSE06 put the emission of C in GaN 0.6 eV too low.", "These further numbers aren't settled. By HSE06's own states, at +4, +3, +2, +1, 0, −1, −2, −3 and −4, (+1/0) lies 0.59 eV inside the conduction band.", "The remaining notes are on the crystal's structure and ground state.", "At its size, the gap in r²SCAN is typically 20 to 40% too narrow, by our tests, and can be under half the real one."]}, "run_times": {"this_property": ["Our DFT code, r²SCAN single point (2 atoms, 6×6×6 k-mesh): 3 s on 4 vCPUs (AMD EPYC).", "Our DFT code, HSE06 single point with band energies (2 atoms, 7×7×7 k-mesh, bands at 1 k-point): 8 s on 16 vCPUs (AMD EPYC).", "Our DFT code, r²SCAN single point with band energies (2 atoms, 7×7×7 k-mesh, bands at 4 k-points): 4 s on 4 vCPUs (AMD EPYC).", "Our DFT code, r²SCAN DFPT Γ-point phonons, permittivity and Born charges with their ground state (2 atoms, 8×8×8 k-mesh, further k-points of its own for the field's response): 16 s on 4 vCPUs (Intel Xeon).", "pydefect, finite-size charge corrections, 53 runs: 1 to 4 s each on 4 vCPUs (AMD EPYC), summing to 2.0 min.", "Our DFT code, HSE06 single point of the perfect supercell for the step to the valence-band top (54 atoms, 1 k-point): 38 s on 16 vCPUs (Intel Xeon).", "Our DFT code, HSE06 single point with band edges for the step to the valence-band top (2 atoms, 576 k-points): 17 s on 16 vCPUs (Intel Xeon).", "Its runs, timed or not, include those on the perfect crystal, and the semilocal search for the defect's structures."]}}